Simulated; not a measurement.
{"formula": "ZrTiBr4", "space_group": "Cm", "property": "effective masses", "method": {"name": "r²SCAN+U+rVV10 without spin–orbit coupling or phonons, as the bare bands' conductivity masses, averaged over each edge's carriers at 300 K", "program": "The DFT code and BoltzTraP2 26.3.1"}, "notes": ["The layers lie in the bc plane.", "A carrier's mass is the harmonic mean over directions.", "The distance to the next band is the least at one k-point, among the states within 0.1 eV of the edge.", "The masses are averaged over magnetic domains.", "The moments are held in their order, which a real crystal may have lost at 300 K. Another order, even of nearly the same energy, can halve or double a heavy mass.", "Values are capped at 50 mₑ. A heavier mass is only rough, and the interpolation's noise can make it far too light.", "These masses can depend strongly on the U, and with the same U two codes differed by a quarter in one of our tests. Real carriers in such a crystal may hop as small polarons, which are left out.", "The remaining notes are on the crystal's structure and ground state.", "In our tests on five chlorides and bromides, the gap in r²SCAN with a U was up to 1.5 eV too narrow.", "r²SCAN+U+rVV10 can choose the wrong magnetic order, or give one to a crystal that really has none."], "caution": "Some of these results are doubtful; see the notes after them.", "values": {"electron_mass_mₑ": 5.4, "electron_masses_by_direction_mₑ": {"along b": 2.1, "along c": 19, "normal to the bc plane": "over 50"}, "electron_mass_within_layers_mₑ": 3.8, "electron_density_of_states_mass_mₑ": 9.1, "effective_density_of_conduction_states_at_300_K_per_cm3": 6.9e+20, "distance_to_the_next_conduction_band_of_its_spin_eV": 0.02, "hole_mass_mₑ": 1.3, "hole_masses_by_direction_mₑ": {"along b": 0.47, "at 13° from [101]": 9.0, "at 28° from c": 21}, "hole_mass_within_layers_mₑ": 0.91, "hole_density_of_states_mass_mₑ": 4.5, "effective_density_of_valence_states_at_300_K_per_cm3": 2.4e+20, "distance_to_the_next_valence_band_of_its_spin_eV": 0.53}, "structure": {"cell": {"a": 13.954, "b": 3.534, "c": 6.344, "beta": 101.8}, "sites": [["Zr", "2a", 0, 0, 0], ["Ti", "2a", 0.4925, 0, 0.603], ["Br", "2a", 0.1045, 0, 0.4298], ["Br", "2a", 0.3841, 0, 0.1723], ["Br", "2a", 0.6432, 0, 0.9446], ["Br", "2a", 0.8543, 0, 0.6495]], "relaxed_in": "r²SCAN+U+rVV10 (U = 1.4 eV on Ti)", "starting_structure": "a calculated one from the Alexandria database"}, "ground_state": {"method": "r²SCAN+U+rVV10", "program": "dft", "energy_above_hull_meV_per_atom": 88, "magnetic_order": "antiferromagnetic"}, "notes_on_the_results": {"notes": ["Electrons: 2.08 mₑ along b, 19.0 along c and 51 normal to the bc plane, with a harmonic mean of 5.42. Within the layers the mass runs from 2.08 mₑ along b to 19.0 along c, with a harmonic mean of 3.75. Their density-of-states mass, with all bands and valleys, is 9.11 mₑ. At the edge's own wavevector, the next band of its spin lies 0.21 eV higher. Among the states within 0.1 eV of the edge, that vertical distance falls to about 0.02 eV.", "The magnetic cell is twice as large as the crystal's primitive cell. That folds the bands, so the next band can be the same one, brought from another wavevector."], "on_the_method": {"known_error": "We have no test on magnets or on bands as narrow as its electrons', whose masses depend strongly on the functional and the U, and whose real carriers often hop as small polarons."}}, "run_times": {"this_property": ["r²SCAN+U+rVV10 single point with band energies, 6 runs (12 atoms, 150 k-points, spin-polarised): from 25 s (bands at 2 k-points) to 94 s (bands at 320 k-points) on 16 vCPUs (Intel Xeon), summing to 6.4 min.", "BoltzTraP2, band interpolation and Boltzmann transport (12 atoms, 8 bands, 594 irreducible k-points): 7 s on 4 vCPUs (Intel Xeon).", "Together these used 1.7 vCPU-hours."]}}